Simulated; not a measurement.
{"formula": "Ca3Cu2Zn2As4", "space_group": "P-3m1", "property": "self-trapping of a carrier as a small polaron", "of": {"carrier": "hole"}, "method": {"name": "r²SCAN supercell at one k-point, searched from several distortions in PBEsol, with the carrier's self-interaction avoided by taking its energy from an orbital of the distorted, neutral cell and its forces from a run with a twentieth of it", "program": "VASP 6.6.1, with our DFT code for the permittivities", "known_error": "In 34 cases in oxides and halides, of which only three were free holes, it agreed with measurement on whether a carrier traps itself."}, "notes": ["A starting distortion around a single atom was calculated for Cu and As, and for no other element.", "Only a few of the crystal's bonds and sites were distorted, so a trap elsewhere isn't ruled out."], "caution": "The crystal's structure or ground state is in some doubt; see the notes after the results.", "structure": {"cell": {"a": 4.155, "c": 14.911}, "sites": [["Ca", "1a", 0, 0, 0], ["Ca", "2c", 0, 0, 0.2661], ["Cu", "2d", "1/3", "2/3", 0.1347], ["Zn", "2d", "1/3", "2/3", 0.5616], ["As", "2d", "1/3", "2/3", 0.3876], ["As", "2d", "1/3", "2/3", 0.8669]], "relaxed_in": "r²SCAN", "starting_structure": "a calculated one from the Open Quantum Materials Database"}, "values": {"trapping_energy_eV": 0.0}, "ground_state": {"method": "r²SCAN", "program": "our DFT code", "energy_above_hull_meV_per_atom": 0, "magnetic_order": "none"}, "notes_on_the_results": {"notes": ["The supercell has 77 atoms, and its images lie 11.0 Å apart. In that cell, at one mean-value k-point, away from Γ, VASP relaxed four starting distortions with PBEsol, in which none bound the hole, and then the likeliest of them with r²SCAN. In r²SCAN, at that k-point, the undistorted cell's highest filled orbital is 54% on Cu, 36% on As and 10% on Ca, counting only what lies within spheres about the atoms.", "No self-trapped hole was found. From the likeliest starting structure it spread too far to count as localised in both functionals, even when the forces that it exerts on the atoms were artificially increased. So the trapping energy is given as 0. A large polaron, wider than the cell, isn't ruled out.", "The remaining notes are on the crystal's structure and ground state.", "In r²SCAN, a gap as narrow as this crystal's is often half the real one, or less."]}, "run_times": {"this_property": ["Our DFT code, r²SCAN single point (11 atoms, 72 k-points): 8 s on 4 vCPUs (AMD EPYC).", "Our DFT code, r²SCAN DFPT permittivity and Born charges with their ground state (11 atoms, 54 k-points): 3.0 min on 16 vCPUs (AMD EPYC).", "Our DFT code, r²SCAN DFPT Γ-point phonons with their ground state (11 atoms, 54 k-points): 8.1 min on 16 vCPUs (AMD EPYC)."]}}